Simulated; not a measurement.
{"film": "amorphous InGaZnO₄ of low density (4.75 g/cm³)", "defect": "one added H", "method": "Plane-wave PAW DFT in VASP 6.6.1, with the potentials In_d, Ga_d_GW, Zn, O and H, at 450 eV, in a periodic amorphous cell of about 72 metal atoms, made self-consistent at the one k-point (¼, ¼, ¼). Each run begins with a rough one in PBEsol, which in a charged cell gives a BRMIX warning, as it starts from neutral atoms. Every run is a single point at a structure that r²SCAN relaxed in our DFT code, in a cell that a learned potential had quenched. A defect's structure is a minimum from a search about one site. It needn't be the lowest there, nor its charge the stable one. The cell has one defect for about 100 O, and a uniform background cancels any charge. Its O are matched to the perfect film's by the least movement, which also names any vacant site, and a distance from the defect is from the nearest of that site and its H. r²SCAN and LAK are meta-GGAs, and HSE06 is a screened hybrid. A quadrupole coupling, as NMR sees it, is C_Q = eQV_zz/h, where V_zz is the largest principal value in size of the electric field gradient at the nucleus, with the atoms at rest and no spin. η is that tensor's asymmetry, from 0 to 1, and near 1 the sign of C_Q means little. Q is 2.85783 for ²H, −25.58 for ¹⁷O, 772 for ¹¹⁵In, 107 for ⁷¹Ga and 122 for ⁶⁷Zn, in mb (Pyykkö, Mol. Phys. 116, 1328, 2018), the last good to 8%. The cores are frozen, so their polarisation is left out. The atoms described are any H, any hydroxyl's O, the nearest metal to any H on metal and, where electrons are trapped, the nearby metal or pair of metals whose spheres gain most s electrons in r²SCAN. Beside an H, those must also match the metals that hold the electrons in our DFT code. If that leaves no O or no metal, the most changed one is added, which is that within 4 Å whose 1s level the defect moves most, up or down. In, Ga and Zn count as bonded to O within 2.65, 2.35 and 2.5 Å, and to H within 2.45, 2.2 and 2.25, and H to O within 1.3.", "film's_making": "The film is modelled by 8 cubic, periodic and stoichiometric cells of 168 atoms, with no surface and no hydrogen of their own. A learned potential cooled each from a melt, at 10 K/ps from 1,900 to 700 K, in a swollen box that it then released, which left it less dense, with wider voids. r²SCAN relaxed the cells to zero pressure, though a cube keeps a shear stress of about 1 GPa, and aged them: it put a vacancy (neutral, and +2) or a proton at each O, or a hydride beside each metal atom, relaxed, undid that and relaxed again, and kept any form that was over 0.04 eV lower with no O–O or metal–metal bond. A wider search can still find lower ones. A sputtered or ALD film isn't made so, and its structure may differ.", "known_errors": "Against PySCF's r²SCAN with all electrons in 11 small molecules, the gradients at In, Ga and Zn were on average 10 to 12% too small with the usual potentials, and 2 to 4% with semicore ones, which free the next s and p shells. With either they were about 4% too small at O, and 3% too large at H. In four cells of amorphous InGaZnO₄, semicore potentials raised In's by 10%, Ga's by 9% and Zn's by 4%. No value here is corrected for that. In five defects' cells with the usual potentials, a cutoff of 600 eV or four k-points moved an element's in r²SCAN by under 1% on average. No larger cell was tried, and no second code has repeated a film.", "lab_check": "Against seven measured couplings of Zn, Ga and O in crystalline oxides and hydroxides, r²SCAN's median miss was 20%, which misses our bar of 15%, LAK's 20% and HSE06's 18%. r²SCAN's were 20 to 26% too small at three Ga, 43% at the one Zn, and up to 17% too large at three O. With semicore potentials, which we tried afterwards, its median miss was 18%. We found none at In or H, or in a film.", "series": "Quadrupole couplings: added H atoms in amorphous InGaZnO₄ of low density (4.75 g/cm³)", "cell": {"name": "cell 3, site 135", "atoms_with_no_defect": "In24 Ga24 Zn24 O96", "side_Å": 13.65, "film's_density_g/cm³": 4.75}, "charge": "−1", "hydrogen_is": "H on metal", "atoms_within_4_Å_of_the_defect_or_described_below,_by_their_numbers_in_this_cell,_xyz_in_Å": "H 168: 0.00 0.00 0.00; In 0: 1.35 -1.01 0.28; O 165: -1.19 1.17 -2.12; Zn 67: -2.12 1.84 -0.47; O 135: 2.61 -0.13 1.76; O 167: -3.02 0.60 0.77; O 153: 1.12 -2.96 0.91; O 103: 2.78 -1.37 -1.18; O 136: -0.99 3.25 0.25; Ga 31: 0.19 2.00 -2.93; O 82: 3.09 1.66 -0.61; O 111: -3.15 -1.14 -1.76; O 126: -1.66 1.88 2.88; Ga 41: -2.45 0.06 -2.94; O 95: 1.93 1.20 -3.18", "about_this_form": ["This form came from a search for H on metal, which usually isn't the lowest at this charge: in r²SCAN a hydroxyl beside a metal–metal bond is often lower."], "nuclei": [{"nucleus": "²H of atom 168", "is": "an H on metal", "neighbours_(and_how_many_O_each_metal_has)": "In at 1.71 Å (3 O); nearest O at 2.70 and 3.15 Å", "C_Q_MHz": {"r²SCAN": 0.066, "LAK": 0.069, "HSE06": 0.066}, "η": {"r²SCAN": 0.02, "LAK": 0.02, "HSE06": 0.02}}, {"nucleus": "¹⁷O of atom 103", "is": "the most changed O within 4 Å", "neighbours_(and_how_many_O_each_metal_has)": "Zn at 1.94 Å (4 O), In at 2.03 Å (5 O), In at 2.08 Å (3 O)", "from_the_defect_Å": 3.32, "in_the_perfect_film": "Zn at 1.95 Å (4 O), In at 2.00 Å (4 O), In at 2.06 Å (5 O)", "moved_from_there_Å": 0.45, "in_the_perfect_film_in_r²SCAN": {"C_Q_MHz": 5.4, "η": 0.37}, "C_Q_MHz": {"r²SCAN": 5.04, "LAK": 4.52, "HSE06": 5.35}, "η": {"r²SCAN": 0.35, "LAK": 0.34, "HSE06": 0.38}}, {"nucleus": "¹¹⁵In of atom 0", "is": "the nearest metal to an H on metal", "neighbours": "O at 2.06, 2.08 and 2.14 Å; H at 1.71 Å; nearest metal Zn at 3.16 Å", "from_the_defect_Å": 1.71, "in_the_perfect_film": "O at 2.00, 2.06, 2.07 and 2.08 Å; nearest metal Zn at 2.79 Å", "moved_from_there_Å": 1.53, "in_the_perfect_film_in_r²SCAN": {"C_Q_MHz": -233, "η": 0.98}, "C_Q_MHz": {"r²SCAN": -436, "LAK": -418, "HSE06": -455}, "η": {"r²SCAN": 0.39, "LAK": 0.4, "HSE06": 0.4}}], "other_atoms_within_4_Å": {"columns": "the atom (and its neighbours), its distance from the defect in Å, C_Q in MHz in the perfect film in r²SCAN, the same here in r²SCAN, LAK and HSE06, and η here in r²SCAN", "rows": ["O 165 (Ga2Zn) 2.70 5.59 5.91 5.49 6.07 0.64", "Zn 67 (4 O) 2.85 9.7 11.3 11.6 11.7 0.92", "O 135 (In2Ga) 3.15 4.56 5.40 4.89 5.69 0.41", "O 167 (InGaZn) 3.18 5.02 5.31 4.95 5.48 0.34", "O 153 (InZn2) 3.29 3.98 4.63 4.42 4.74 0.32", "O 136 (GaZn3) 3.41 3.21 3.39 3.10 3.51 0.28", "Ga 31 (4 O) 3.55 23.8 24.1 24.1 25.1 0.50", "O 82 (In2Ga) 3.56 5.71 5.09 4.65 5.35 0.11", "O 111 (In2Ga) 3.78 4.74 4.56 4.08 4.85 0.80", "O 126 (InGa2) 3.82 3.82 3.98 3.58 4.14 0.34", "Ga 41 (4 O) 3.83 8.7 -9.8 -9.8 -10.2 0.64", "O 95 (InGa2) 3.90 5.45 5.46 5.09 5.64 0.33"]}, "run_times": ["r²SCAN ground state, with core levels and field gradients, in VASP, 2 runs (168 to 169 atoms): 637 to 928 s each on 16 vCPUs (AMD EPYC, Intel Xeon).", "LAK ground state, with core levels and field gradients, in VASP (169 atoms): 577 s on 16 vCPUs (AMD EPYC).", "HSE06 ground state, with core levels and field gradients, in VASP (169 atoms): 2,366 s on 16 vCPUs (AMD EPYC)."]}